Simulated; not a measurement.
{"formula": "PdSnS4", "space_group": "P2/m", "property": "refractive index and optical absorption", "method": {"name": "r²SCAN+rVV10 by independent particles, moved to HSE06's gap, without excitons, local fields, phonons or spin–orbit coupling", "program": "dft", "known_error": "In our tests on 54 crystals with direct gaps over 1.2 eV, it missed the refractive index measured below the gap by 3% on average, while Abbe numbers were about a quarter too high, and absorption near the edge was often only half the measured."}, "notes": ["Local fields would lower the index and the absorption most for light polarised perpendicular to its layers. In our tests on four layered semiconductors, that index less the one within the layers was 0.2 to 0.6 too high, so a large birefringence may be half the real one, and a small one many times too small or of the wrong sign.", "The onsets share the error of HSE06's gap. In our tests on nine compounds of Pd, Pt or Ir without moments, none an oxide, fluoride or chloride, HSE06 missed the measured gap by 0.3 eV on average, either way.", "Coordinates of k are in the reciprocal axes of the conventional cell."], "caution": "Some of these results are doubtful; see the notes after them.", "structure": {"cell": {"a": 6.178, "b": 3.593, "c": 6.079, "beta": 108.07}, "sites": [["Pd", "1a", 0, 0, 0], ["Sn", "1e", 0.5, 0.5, 0], ["S", "2m", 0.2414, 0, 0.7563], ["S", "2n", 0.2165, 0.5, 0.2279]], "relaxed_in": "r²SCAN+rVV10", "starting_structure": "a calculated one from the Alexandria database"}, "values": {"refractive_index_at_long_wavelengths": 3.21, "electronic_permittivity": 10.3, "refractive_index_at_589_nm": 3.9, "refractive_index_at_589_nm_by_polarisation": {"perpendicular to the ab plane": 3.48, "along b": 4.02, "along a": 4.16}, "birefringence_at_long_wavelengths": 0.471, "birefringence_at_589_nm": 0.68, "abbe_number": null, "onset_of_direct_absorption_at_1_per_μm_eV": 1.67, "onset_above_band_gap_eV": 0.66, "onset_of_direct_absorption_at_10_per_μm_eV": 1.91, "direct_absorption_at_589_nm_per_μm": 15, "efficiency_of_an_ideal_solar_cell_0.5_μm_thick_by_direct_absorption_percent": 16.2}, "ground_state": {"method": "r²SCAN+rVV10", "program": "dft", "energy_above_hull_meV_per_atom": 54, "magnetic_order": "none"}, "notes_on_the_results": {"notes": ["Every transition is moved up by 0.60 eV, which makes the least direct gap 1.47 eV, as in HSE06. The band gap in HSE06 is 1.01 eV, and without phonons nothing is absorbed between the two.", "The transition across r²SCAN+rVV10's least direct gap, at a point near k = (0.31, 0.24, 0.26), is weak: its Kane energy 2|p|²/m is 0.03 eV, as a mean over polarisations. The first transition at that point whose mean Kane energy is 1 eV or more lies 1.20 eV higher.", "Some polarisation reaches 1 per μm at 1.60 eV, and at 1.72 eV all of them do, a spread of 0.11 eV. The first polarisation lies at 14° from a and the last at 46° from a, 60° apart.", "Up to 8 eV, the mean ε₂, smoothed by 0.1 eV, has peaks of 14 at 2.9 eV and 7.8 at 5.0 eV.", "Light of 589 nm lies above the direct gap, so the index there is the real part of a complex one, which we haven't tested and which can change fast with the wavelength. The mean index rises by 0.0363 from 656 to 486 nm, for an Abbe number of 80.0, which doesn't count, since the crystal absorbs at or near those wavelengths.", "Sunlight (AM1.5G) offers 47.9 mA/cm² above the band gap of 1.01 eV, of which a film 500 nm thick on a mirror, with no reflection at its front, absorbs 25.1 by direct transitions. With only the radiative loss of a perfect absorber with that gap, a film's efficiency would be 16.2%. With so indirect a gap a real film also absorbs with a phonon's help, as silicon does, and could be far more efficient.", "The remaining notes are on the crystal's structure and ground state.", "In r²SCAN+rVV10, a gap as narrow as this crystal's is often half the real one, or less."]}, "run_times": {"this_property": ["HSE06 single point with band energies (6 atoms, 128 k-points, bands at 3 k-points): 17 s on 16 vCPUs (AMD EPYC).", "r²SCAN+rVV10 single point with independent-particle optics (6 atoms, 250 k-points, 58 bands, k·p interpolation between the k-points): 34 s on 4 vCPUs (AMD EPYC).", "r²SCAN+rVV10 single point with independent-particle optics (6 atoms, 250 k-points, 1 k-point for the optics, 15 empty bands): 17 s on 4 vCPUs (AMD EPYC).", "Together these used 7.9 vCPU-minutes."]}}